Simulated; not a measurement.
{"formula": "FeNi", "space_group": "P4/mmm", "property": "magnetocrystalline anisotropy and orbital moments", "method": {"name": "r²SCAN with spin–orbit coupling, in the projected form, by second variation, summed by tetrahedra", "program": "dft", "known_error": "On 20 ferromagnetic metals in our tests, given their measured structures and orders, it had the measured easy direction for 16 and the anisotropy constant within a factor of two for 10, but another order can reverse its sign. r²SCAN has no unique form for spins that can tilt. On 60 random magnets with small cells, in the DFT code but with smearing, older PAW data and coarser k-meshes, the spin–orbit part in its multicollinear form, which we trust less, differed from the projected form's by a median of 21%, and had the other sign for 6. In the projected form, second variation came within 10% of self-consistent runs for 56 of the 58 of those that had both."}, "notes": ["The anisotropy field is 2K/M, the magnetic hardness is √(K/μ₀M²), and the bound on the energy product is for a coercivity as large as that field.", "The anisotropy is for 0 K, and includes the dipolar energy. We haven't tested the orbital moments against measurements.", "The remaining notes are on the crystal's structure and ground state.", "r²SCAN can give a metal moments that are too large, or that the real one lacks, and can choose the wrong order."], "values": {"anisotropy_constant_MJ_per_m3": 0.13, "anisotropy_energy_meV_per_magnetic_atom": 0.0094, "easy_axis": "c", "direction_is_clear_of_the_k_point_error": true, "anisotropy_field_T": 0.18, "magnetic_hardness_parameter": 0.22, "bound_on_the_energy_product_kJ_per_m3": 243, "spin_magnetisation_T": 1.84, "orbital_moments_μB": {"spins along c": {"Fe": 0.053, "Ni": 0.042}, "spins along a": {"Fe": 0.049, "Ni": 0.043}}}, "measured": ["The measured direction of the moments is along c (quoted by Goto et al., Scientific Reports, 2017).", "A measured direction is that of the real order, which may not be the calculated one, and can change with temperature.", "Measured on FeNi (L1_0, P4/mmm): magnetic anisotropy constant 1.3 MJ/m³ (uniaxial Ku, partially ordered, order parameter 0.4).", "Measured on FeNi (L1_0, P4/mmm): magnetic anisotropy constant 1.3 MJ/m³ (298 K).", "Measured on Ni50Fe50 (fcc, Fm-3m): saturation magnetisation 1.6 T.", "Measured on Fe50Ni50 (Fm-3m): saturation magnetisation 1.6 T (300 K, saturation flux density, quasi-static)."], "structure": {"cell": {"a": 2.513, "c": 3.533}, "sites": [["Fe", "1a", 0, 0, 0], ["Ni", "1d", 0.5, 0.5, 0.5]], "relaxed_in": "r²SCAN", "starting_structure": "a measured one from the Crystallography Open Database"}, "ground_state": {"method": "r²SCAN", "program": "dft", "energy_above_hull_meV_per_atom": 0, "magnetic_order": "ferromagnetic"}, "notes_on_the_results": {"notes": ["Spin–orbit coupling is added to the collinear state by second variation. In r²SCAN the spin moments within atomic spheres are Fe 2.95, Ni 0.77 μB. The magnetic atoms are taken to be those of Fe and Ni.", "The easy axis is c. Spins at right angles to it, along a, cost 0.0094 meV per magnetic atom more, so K = 0.135 MJ/m³, to within about 0.052 from the k-points and how they are summed.", "In meV per magnetic atom, the energy along a less that along c is made of +0.0281 from spin–orbit coupling in second variation with smearing, −0.0007 from removing the smearing and −0.0180 from the dipolar fields between the atoms (without a sample's shape). Half the change in each element's spin–orbit energy is Fe +0.0486, Ni −0.0216. That splits what two elements cause together equally between them, and would add up to the first part if second order were exact.", "Orbital moments are means over a site's atoms, projected on orthogonalised (Löwdin) atomic orbitals, in second variation, and positive where parallel to the atom's spin.", "The dipolar part is summed over the spin density of the run without spin–orbit coupling. It leaves out each atom's field on itself, taking an atom to be all the points that lie nearest to it. With touching spheres as the atoms, it would be −0.0176 meV per magnetic atom, in place of −0.0180.", "In its projected form, r²SCAN sees the spin density only along the direction that is being tested, so a tilt of the spins away from that direction has no exchange field.", "The finest k-mesh has 13,824 points. The directions' energies are summed on it by tetrahedra, which have no smearing but converge more slowly with the k-mesh. The density, the spin and orbital moments and the elements' shares have a Gaussian smearing of 0.1 eV. The PAW data and the cutoff, of 561 eV, are the defaults of the DFT code."]}, "run_times": {"this_property": ["r²SCAN single point (2 atoms, 1,728 k-points, spin-polarised): 8 s on 4 vCPUs (Intel Xeon).", "NumPy and SciPy, dipolar sum over the spin density: 1 s on 4 vCPUs (Intel Xeon).", "r²SCAN single point with force-theorem magnetic anisotropy, continued from the converged state (2 atoms, 1,728 k-points, 13,824-point k-mesh for the non-self-consistent bands, spin-polarised): 51 s on 4 vCPUs (Intel Xeon).", "Together these used 4.0 vCPU-minutes."]}}